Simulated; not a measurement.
{"material": "amorphous Zn₇₅Al₁₁Hf₉In₅ oxide", "family": "amorphous oxide semiconductors", "design": {"base": "Zn", "second": "In", "second_percent": 5, "third": "Al", "third_percent": 11, "fourth": "Hf", "fourth_percent": 9}, "nominal_atomic_percent": {"Al": 5.07, "Hf": 4.15, "In": 2.3, "O": 53.92, "Zn": 34.56}, "method": "One cell of this glass, which learned potentials quenched from the melt and DFT then relaxed. One cell's values scatter about the glass's. Springs kept the hot anions from pairing. So fast a quench leaves more disorder than a real glass has, and the composition may really crystallise or unmix. VASP then calculated the cells in r²SCAN+rVV10 at one k-point, without spin. A cell counts as relaxed if no force is over 0.15 eV/Å. A learned potential proposes how the ions follow a strain or a field, and directions in which it slides are pinned. That can leave one cell's modulus a fifth too high. The moduli are Voigt's averages, an upper bound. Neighbours are counted within 1.32 times the cation's usual distance to its three nearest anions, and their means are over the cations. The mean bond length averages each kind of bond's median. The formation energy is from the elements' crystals and molecules, whose runs had their own cutoff and k-meshes, with no correction. The electrons' responses are plain r²SCAN's. ε∞ is from our DFT code, by perturbation theory on a 3×3×3 mesh, with the cells as VASP had relaxed them. The ions' part of κ is VASP's, with Born charges from a finite field at one k-point. The spectrum is VASP's, of independent electrons on a 3×3×3 mesh, with the empty bands raised by HSE06's shift. Tauc's line is fitted where α is 30,000 to 200,000 per cm, and no gap is given where it ends well below the cells' lowest transitions. The index is at 633 nm, from our DFT code's ε∞, with that spectrum's dispersion.", "check_against_measurements": {"summary": "Against measurements on dense films and bulk glasses of oxides and oxynitrides, this method's mean error, and its root-mean-square error in a change, were: density 1% low and 5% (45 cases); Young's modulus 18% low and 21% (29 cases); index 1% high and 3% (34 cases); dielectric constant κ 3% low and 37% (76 cases); Tauc gap 13% low and 23% (31 cases, and 1 with no value). Over amorphous materials of all sorts, they were 1% high and 2% for 50 bond lengths, and 1% high and 13% for 53 coordination numbers. No formation energy or thermal conductivity was compared. Those cases had ε∞ from VASP's finite field at one k-point, so the index and κ with our DFT code's ε∞ haven't been compared with measurements.", "properties": {"density": {"bar": "met", "least_change_taken_as_resolved": "12%"}, "Young's modulus": {"bar": "missed, with an error in a change of 21% (23% among films), against a bar of 11% and 64% for predicting no change", "least_change_taken_as_resolved": "26%"}, "refractive index": {"bar": "missed, with an error in a change of 4.1% among films, against a bar of 3.5% and 19% for predicting no change", "least_change_taken_as_resolved": "7%"}, "dielectric constant κ": {"bar": "missed, with an error in a change of 37% (45% among films), against a bar of 15% and 90% for predicting no change", "least_change_taken_as_resolved": "57%"}, "mean bond length": {"bar": "missed, with an error in a change of 2.7% among films, against a bar of 2% and 22% for predicting no change", "least_change_taken_as_resolved": "4%"}, "mean coordination number": {"bar": "missed, with an error in a change of 13% (15% among films), against a bar of 10% and 69% for predicting no change", "least_change_taken_as_resolved": "17%"}}}, "atoms_in_the_cell": {"Al": 5, "Hf": 4, "In": 3, "O": 55, "Zn": 35}, "density_g_per_cm3": 5.694, "youngs_modulus_gpa": 82.033, "mean_coordination": 4.298, "mean_bond_length_angstrom": 1.983, "formation_energy_ev_per_atom": -1.986, "static_dielectric_constant": 13.846, "refractive_index": 2.017, "bulk_modulus_gpa": 79.781, "shear_modulus_gpa": 30.871, "electronic_dielectric_constant": 3.902, "hse06_gap_between_levels_at_gamma_ev": 2.873, "failures": [], "structure_from_the_learned_potential": {"cubic_cell_side_angstrom": 10.879, "positions_angstrom": {"Al": [[7.634, 4.226, 1.874], [7.097, 10.671, 4.259], [9.083, 2.562, 4.167], [10.765, 6.206, 0.181], [8.207, 3.006, 7.125]], "Hf": [[1.796, 5.466, 7.501], [6.037, 9.783, 1.028], [8.835, 8.671, 9.483], [0.319, 10.672, 10.854]], "In": [[4.255, 7.453, 3.278], [2.269, 3.27, 10.606], [10.289, 2.971, 0.477]], "O": [[8.763, 1.782, 8.263], [0.899, 1.468, 6.927], [2.552, 8.375, 3.815], [5.115, 8.037, 1.542], [7.123, 8.387, 10.653], [6.041, 2.32, 9.312], [9.035, 6.77, 4.596], [7.765, 1.419, 3.866], [1.616, 7.226, 8.471], [5.237, 8.89, 7.183], [10.014, 1.102, 1.28], [7.136, 0.584, 0.358], [5.696, 7.123, 4.746], [4.26, 2.861, 3.81], [9.79, 6.369, 1.646], [2.229, 0.531, 4.106], [10.752, 5.302, 7.164], [7.275, 9.915, 2.665], [1.94, 9.639, 10.307], [0.126, 8.113, 6.056], [8.478, 3.907, 0.367], [8.835, 3.944, 3.117], [2.622, 4.023, 8.668], [4.146, 7.413, 9.343], [5.195, 5.138, 7.644], [10.505, 9.389, 3.239], [2.953, 6.523, 6.181], [0.193, 4.617, 10.254], [1.248, 3.348, 1.604], [4.894, 10.217, 10.182], [2.567, 9.742, 6.993], [8.112, 4.411, 8.213], [5.459, 0.226, 4.836], [4.675, 0.156, 1.88], [8.035, 9.716, 5.359], [3.663, 5.466, 3.134], [1.444, 6.809, 0.709], [6.231, 3.173, 1.743], [1.059, 5.538, 3.821], [9.791, 6.9, 9.754], [10.424, 9.949, 8.807], [10.724, 2.033, 4.05], [3.62, 4.7, 0.486], [1.564, 0.117, 1.579], [6.659, 2.824, 6.324], [0.572, 1.659, 9.961], [2.048, 3.851, 6.04], [6.872, 5.764, 2.276], [9.283, 3.21, 5.795], [8.132, 7.421, 7.684], [7.484, 9.923, 8.561], [3.653, 1.72, 10.712], [6.34, 5.576, 10.099], [4.146, 1.468, 7.354], [9.699, 9.331, 0.357]], "Zn": [[5.616, 8.75, 9.154], [7.313, 6.588, 3.933], [8.398, 0.473, 1.895], [1.508, 9.791, 3.137], [0.339, 2.97, 5.686], [9.95, 8.211, 1.936], [9.588, 6.705, 6.482], [2.443, 7.779, 10.269], [4.466, 10.541, 6.462], [9.641, 8.837, 4.815], [3.423, 8.04, 7.536], [4.003, 0.889, 3.518], [10.481, 1.024, 8.243], [2.502, 2.46, 7.422], [4.669, 4.166, 2.126], [7.129, 3.784, 9.92], [1.073, 1.657, 2.702], [10.069, 5.495, 3.415], [5.903, 2.335, 4.686], [4.903, 6.178, 6.124], [6.914, 5.998, 8.242], [1.987, 5.425, 1.977], [0.847, 8.913, 7.733], [4.402, 5.534, 9.795], [7.153, 8.972, 6.83], [3.209, 10.752, 0.494], [1.768, 0.14, 5.853], [7.444, 0.83, 9.292], [4.494, 0.903, 9.142], [5.309, 3.17, 7.629], [9.775, 5.114, 8.844], [1.443, 7.185, 4.848], [6.465, 6.777, 0.708], [2.85, 4.261, 4.399], [5.506, 1.813, 0.632]]}}, "structure_relaxed_by_dft": {"cubic_cell_side_angstrom": 10.835, "positions_angstrom": {"Al": [[7.636, 4.195, 1.79], [7.09, 10.608, 4.219], [9.099, 2.506, 4.092], [10.77, 6.249, 0.203], [8.139, 3.066, 6.989]], "Hf": [[1.811, 5.452, 7.506], [6.017, 9.718, 0.987], [8.786, 8.629, 9.438], [0.297, 10.671, 10.817]], "In": [[4.302, 7.464, 3.316], [2.212, 3.252, 10.611], [10.242, 3.042, 0.722]], "O": [[8.645, 1.761, 8.05], [0.851, 1.56, 6.959], [2.58, 8.336, 3.84], [5.066, 7.991, 1.515], [7.1, 8.316, 10.613], [5.976, 2.273, 9.232], [9.052, 6.642, 4.619], [7.738, 1.406, 3.837], [1.603, 7.207, 8.468], [5.165, 8.872, 7.103], [10.015, 1.106, 1.372], [7.13, 0.554, 0.301], [5.751, 7.139, 4.775], [4.214, 2.836, 3.738], [9.76, 6.356, 1.647], [2.252, 0.479, 4.116], [10.721, 5.177, 7.229], [7.256, 9.823, 2.632], [1.913, 9.66, 10.179], [0.122, 8.01, 6.101], [8.455, 3.92, 0.255], [8.985, 3.789, 2.871], [2.67, 4.051, 8.693], [4.146, 7.377, 9.291], [5.149, 5.117, 7.621], [10.465, 9.323, 3.278], [2.942, 6.526, 6.177], [0.249, 4.619, 10.34], [1.296, 3.294, 1.713], [4.865, 10.167, 10.114], [2.5, 9.756, 6.943], [8.079, 4.408, 8.152], [5.452, 0.209, 4.784], [4.679, 0.155, 1.84], [8.017, 9.65, 5.324], [3.746, 5.476, 3.177], [1.468, 6.894, 0.753], [6.233, 3.142, 1.703], [1.117, 5.497, 3.795], [9.768, 6.875, 9.721], [10.331, 9.959, 8.792], [10.727, 1.932, 4.167], [3.554, 4.709, 0.534], [1.57, 0.059, 1.575], [6.584, 2.925, 6.202], [0.508, 1.721, 9.985], [2.059, 3.88, 6.034], [6.901, 5.71, 2.287], [9.187, 3.356, 5.642], [8.084, 7.375, 7.658], [7.401, 9.836, 8.509], [3.612, 1.718, 10.654], [6.263, 5.496, 10.075], [4.096, 1.474, 7.283], [9.613, 9.343, 0.378]], "Zn": [[5.603, 8.712, 9.067], [7.329, 6.525, 3.949], [8.39, 0.381, 1.819], [1.51, 9.707, 3.131], [0.292, 3.082, 5.725], [9.824, 8.208, 1.953], [9.559, 6.579, 6.527], [2.482, 7.813, 10.239], [4.373, 10.508, 6.356], [9.623, 8.735, 4.857], [3.372, 8.052, 7.504], [3.992, 0.859, 3.473], [10.395, 1.116, 8.273], [2.481, 2.492, 7.416], [4.662, 4.134, 2.12], [7.07, 3.722, 9.82], [1.102, 1.595, 2.768], [10.085, 5.447, 3.382], [5.898, 2.325, 4.567], [4.876, 6.161, 6.094], [6.86, 5.979, 8.242], [2.105, 5.496, 1.961], [0.823, 8.909, 7.755], [4.327, 5.467, 9.717], [7.079, 8.893, 6.752], [3.196, 10.695, 0.477], [1.632, 0.229, 5.844], [7.389, 0.813, 9.169], [4.413, 0.886, 9.069], [5.25, 3.154, 7.549], [9.73, 5.006, 8.931], [1.457, 7.149, 4.857], [6.409, 6.711, 0.712], [2.813, 4.224, 4.339], [5.485, 1.785, 0.594]]}}, "run_times": ["r²SCAN response to a field in our DFT code, 4 runs (100 to 102 atoms): 30 to 34 s each on one H100."]}